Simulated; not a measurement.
{"formula": "CaV2O5", "space_group": "Pmmn", "property": "orbital make-up of the electronic states", "method": {"name": "r²SCAN+U (U = 1 eV on V), with Löwdin's projections of the states", "program": "our DFT code", "known_error": "In our tests on eleven compounds of Cr to Ni, VASP's U, which acts on other orbitals than our DFT code's, gave the d states 1 to 9 points more of the valence edge, in one made the lowest empty state another band's, and moved the d states' centre up by up to 0.4 eV and the anion's p down by up to 0.6 in the five where those were compared, while another choice of orbitals often changes a share by 10 to 60% of itself."}, "notes": ["Our DFT code projects the states on free atoms' orbitals, made orthogonal by Löwdin's method, and our own script averages over energy, so counts and shares are approximate.", "A shell's centre is the mean energy of the middle 80% of its filled states, over all its element's atoms, and its marks are the means around their 10% and 90% points. Its count includes its share of the bonds, so a formally empty shell has one too.", "What a shell has below the lowest energy that is counted, as in the 2s bands of N, O and F, is left out, so its count can be short.", "Energies are from the valence-band top, and states are counted down to −12 eV. A shell may have gaps between its marks, so its centre is a mean and needn't be a level. Weight in a distant band can pull a mark far out, and the centre too.", "The U lowers the filled states of the shell that it acts on and raises the empty ones, so these figures depend on its size.", "The shares of the highest filled and the lowest empty state are means over any states that are degenerate with them. Those within 0.3 eV can differ, since a flatter band nearby can outweigh that state.", "The rest of the states lies in shells that aren't named, such as most elements' outer s, or in no orbital, as between the atoms. Most metals' empty p shells aren't projected on, so their neighbours' counts and shares take in part of that weight.", "The empty d shell of Ca is projected on for the shares, and not for the counts.", "The d shell of Ca is wide enough to take in part of the neighbours' states, so its weight in the filled states can be too high.", "The remaining notes are on the crystal's structure and ground state.", "r²SCAN+U can choose the wrong magnetic order, or give one to a crystal that really has none.", "A U can give moments to a compound with one d electron that really has none, as it does the metal SrVO₃, and VO₂, whose ions really pair."], "caution": "The crystal's structure or ground state is in some doubt; see the notes after the results.", "structure": {"origin_choice": 2, "cell": {"a": 3.57, "b": 11.334, "c": 4.94}, "sites": [["Ca", "2a", 0.25, 0.25, 0.1527], ["V", "4e", 0.25, 0.5966, 0.3876], ["O", "2b", 0.25, 0.75, 0.546], ["O", "4e", 0.25, 0.0745, 0.4645], ["O", "4e", 0.25, 0.624, 0.0597]], "relaxed_in": "r²SCAN+U (U = 1 eV on V)", "starting_structure": "a calculated one from the Materials Project"}, "values": {"filled_shells": {"V 3d": {"electrons_per_atom": 3.0, "centre_eV": -3.8, "lower_mark_eV": -6.0, "upper_mark_eV": -0.2}, "O 2p": {"electrons_per_atom": 5.0, "centre_eV": -4.19, "lower_mark_eV": -5.9, "upper_mark_eV": -2.7}}, "shares_within_0.3_eV_of_the_valence_band_top_percent": {"V 3d": 74, "O 2p": 23, "Ca 3d": 1, "the rest": 2}, "shares_within_0.3_eV_of_the_conduction_band_bottom_percent": {"V 3d": 76, "O 2p": 17, "Ca 3d": 2, "the rest": 5}, "shares_of_the_highest_filled_state_percent": {"V 3d": 73, "O 2p": 24, "the rest": 2}, "shares_of_the_lowest_empty_state_percent": {"V 3d": 75, "O 2p": 18, "Ca 3d": 2, "the rest": 6}}, "ground_state": {"method": "r²SCAN+U", "program": "our DFT code", "energy_above_hull_meV_per_atom": 0, "magnetic_order": "antiferromagnetic"}, "notes_on_the_results": {"notes": ["The remaining notes are on the crystal's structure and ground state.", "The electrons with a U may settle in several states, and this is the lowest that a search found in this cell."]}, "run_times": {"this_property": ["Our DFT code, r²SCAN+U single point with density of states, 2 runs (16 atoms, 105 k-points, 880-point k-mesh for the density of states, spin-polarised): 65 to 76 s each on 16 vCPUs (Intel Xeon).", "Of these, the runs added for the analysis of the shells used 17 vCPU-minutes.", "Of these, the runs added for the analysis of the band edges used 20 vCPU-minutes."]}}